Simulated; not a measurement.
{"formula": "Rh5Cu2SiB2", "space_group": "P4/mbm", "property": "Bader charges", "method": {"name": "r²SCAN, with Bader's analysis of the density", "program": "our DFT code", "known_error": "In our tests on over 100 crystals, our DFT code's and VASP's mean charges of an element differed by 0.01 e in the median, and by about 0.3 e at most, in perchlorates, where our DFT code's match a calculation with all the electrons."}, "notes": ["Sites are numbered by element in the order of the structure's list, and are given only where an element's atoms differ by 0.05 e or more.", "A Bader charge is not an oxidation state: in a salt it's usually smaller, and in an alloy it also counts how the atoms share the space.", "Our own script averages the atoms' charges, and gives any maximum of the density on a bond between two like atoms of a non-metal or metalloid to those atoms.", "Electrons between the atoms, as in an electride, count as an atom's unless the density has a maximum there."], "values": {"mean_charges_e": {"Rh": -0.36, "Cu": 0.38, "Si": 0.82, "B": 0.1}, "charges_of_unlike_sites_e": {"Rh1": -0.24, "Rh2": -0.38}, "mean_basin_volumes_Å3": {"Rh": 14.7, "Cu": 11.0, "Si": 9.7, "B": 6.5}}, "structure": {"cell": {"a": 9.179, "c": 2.812}, "sites": [["Rh", "2c", 0, 0.5, 0.5], ["Rh", "8j", 0.0708, 0.2078, 0.5], ["Cu", "4g", 0.1762, 0.6762, 0], ["Si", "2a", 0, 0, 0], ["B", "4g", 0.3721, 0.8721, 0]], "relaxed_in": "r²SCAN", "starting_structure": "a calculated one from the Alexandria database"}, "ground_state": {"method": "r²SCAN", "program": "our DFT code", "energy_above_hull_meV_per_atom": 28, "magnetic_order": "none"}, "run_times": {"this_property": ["Our DFT code, r²SCAN single point with Bader charges (20 atoms, 352 k-points): 2.1 min on 4 vCPUs (Intel Xeon)."]}}